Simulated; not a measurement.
{"formula": "PaCl4", "space_group": "I4_1/amd", "property": "band gap and magnetic moments under pressure", "method": {"name": "r²SCAN+rVV10, from cells of slightly less and more volume with the shape and atoms relaxed, at 0 K", "program": "dft", "known_error": "In our tests of r²SCAN on nine mostly stiff crystals without moments, the gap's dE/d ln V was on average 1.0 eV from the measured one and its dE/dP 7 meV per GPa, though a soft crystal's error per GPa can be many times that, and those tests say nothing of a magnet's slopes."}, "notes": ["The slopes leave out spin–orbit coupling, which can change them.", "The remaining notes are on the crystal's structure and ground state.", "Few compounds of Pa have been made, so a missing competing phase is likelier than usual.", "A partly filled 5f shell has several states in r²SCAN, and a calculation can end in one that is up to 0.1 eV per atom above the lowest, with another gap and another ranking of the magnetic orders.", "r²SCAN puts the filled 5f levels of protactinium too high and the empty ones too low, so the real gap may be much wider than r²SCAN's, as it was by 1.5 to 2 eV in our tests of three dioxides.", "With spin–orbit coupling a gap in r²SCAN+rVV10 is usually too narrow, so it needn't be nearer the real one than the gap without.", "r²SCAN+rVV10 can choose the wrong magnetic order, or give one to a crystal that really has none."], "caution": "Some of these results are doubtful; see the notes after them.", "values": {"gap_slope_with_pressure_meV_per_GPa": -14.8, "gap_slope_with_log_volume_eV": 0.55, "least_direct_gap_slope_with_log_volume_eV": 0.41, "log_moment_slope_with_log_volume": 0.13, "hydrostatic_bulk_modulus_GPa": 37.0}, "structure": {"origin_choice": 2, "cell": {"a": 8.384, "c": 7.481}, "sites": [["Pa", "4a", 0, 0.75, 0.125], ["Cl", "16h", 0, 0.0619, 0.2009]], "relaxed_in": "r²SCAN+rVV10", "starting_structure": "a measured one from the Crystallography Open Database"}, "ground_state": {"method": "r²SCAN+rVV10", "program": "dft", "energy_above_hull_meV_per_atom": 0, "band_gap_eV": 0.86, "band_gap_with_spin_orbit_eV": 0.72, "magnetic_order": "antiferromagnetic"}, "notes_on_the_results": {"notes": ["With 2% less and more volume (steps of 0.02 in ln V), and the shape and atoms relaxed, in the same magnetic order, the pressure changes by +0.79 and −0.69 GPa, which is a bulk modulus of 37.0 GPa. Each 1% of volume changes a by 0.16% and c by 0.68%.", "The r²SCAN+rVV10 gap changes by −11 meV when squeezed and by +11 meV when stretched, so dE/d ln V is 0.55 eV and dE/dP is −14.8 meV per GPa.", "The least direct gap changes by −8 meV when squeezed and by +8 meV when stretched, so its dE/d ln V is 0.41 eV and its dE/dP is −11.0 meV per GPa.", "The integral of the spin density's size, which is 0.23 μB per atom, changes by −0.26% when squeezed and by +0.26% when stretched, so d ln m/d ln V is 0.13.", "A slope of under 1 eV in the volume is within the method's error, so even its sign is unsure.", "The remaining notes are on the crystal's structure and ground state.", "The ground state's moments on protactinium are the spins alone, without the orbital moments that spin–orbit coupling brings. The real moments on protactinium, and their order, may be quite different, or they may vanish."]}, "run_times": {"this_property": ["r²SCAN+rVV10 relaxation in a fixed cell, 5 runs (10 atoms, 192 k-points, spin-polarised): from 44 s (1 step) to 91 s (4 steps) on 16 vCPUs (AMD EPYC), summing to 6.2 min.", "r²SCAN+rVV10 single point with band energies, 3 runs (10 atoms, 192 k-points, spin-polarised): from 34 s to 45 s (both of those: bands at 16 k-points) on 16 vCPUs (AMD EPYC), summing to 1.9 min.", "Together these used 2.2 vCPU-hours."]}}